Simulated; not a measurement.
{"material": "amorphous SiO₂/largely crystalline HfO₂ with an oxide layer of 50% Ta and 50% Y", "family": "dipole layers between amorphous silica and largely crystalline hafnia", "design": {"dopant": "Y", "codopant": "Ta", "share": 50}, "added_cations_1e14_per_cm2": {"Ta": 3.63, "Y": 3.63}, "method": "Learned potentials made this structure. NEP89 quenched the two films, and PET-MAD relaxed them, and then, with every mass set to 25 u, melted the middle of the stack at 5000 K, held it at 3200 K for 4.5 ps, cooled it to 1400 K in 9 ps and then to 100 K, and relaxed it. r²SCAN at 500 eV (PAW, Γ point, dipole correction) then relaxed it for up to 12 steps, towards 0.12 eV/Å. Atoms tagged 0 stayed where the potentials put them, and those tagged 2 moved as one body. The undoped stacks' and crystalline oxides' values were calculated beforehand in the DFT code, with the same PAW files. A threshold shift is the vacuum step of a blank, which is the same stack with a layer of HfO₂, less this stack's.", "check_against_measurements": "This method missed its check: for six elements, differences between mean shifts were 0.32 V off, where 0.25 was allowed and predicting no change gives 0.44. That supports a large change's direction, and not its size. The other quantities are unchecked. Measured with Y alone, in other stacks: −0.14 V for 0.1 nm of its oxide, and −0.22 V for 0.7 nm (Zheng et al., IEEE Transactions on Electron Devices, 2022).", "limits": "There is no silicon channel, gate metal or fixed charge, and the layer was put at the interface by hand. The potentials have no explicit long-range electrostatics. PET-MAD's energies favour large dipoles more than r²SCAN's do, so it probably exaggerates differences between layers. The slab's free faces can set its gap. The melt's height is fixed by an assumed volume for each oxide, which the added thickness mostly repeats.", "note": "This is one small glass. Its step scatters from glass to glass by 0.6 to 1.2 V, depending on the layer, so only the mean of many is a prediction. A state's shares are as the DFT code divides it among the atoms, and another division would give other shares.", "zero_of_the_shifts": "The blank only adds HfO₂ to HfO₂, which should shift nothing, yet its vacuum step lies 0.26 ± 0.05 V from that of the stack with no layer, for an unknown cause. So the zero of these shifts is unsure by about that much, and those from the blank were mostly more negative than the measured ones. This layer's mean shift is negative from the blank and positive from the stack with no layer, so the calculation doesn't show which way it moves a threshold.", "threshold_shift_of_all_cells_V": {"mean": -0.255, "standard_error": 0.076, "cells": 125, "mean_from_the_stack_with_no_layer": 0.014}, "r2SCAN": {"vacuum_step_hafnia_less_silica_eV": -0.118, "slab_gap_eV": 3.392, "highest_filled_state_shares": {"Si": 0.0, "O": 0.95, "Hf": 0.05, "Y": 0.0, "Ta": 0.0}, "lowest_empty_state_shares": {"Si": 0.05, "O": 0.38, "Hf": 0.0, "Y": 0.01, "Ta": 0.56}, "threshold_shift_V": -1.482, "largest_force_left_eV_per_angstrom": 1.634, "dopants": {"Ta": {"effective_coordination_number": 4.5, "oxygen_bond_angstrom": 1.902, "share_of_its_oxygens_on_Si": 0.33, "share_of_its_oxygens_on_Hf": 0.44}, "Y": {"effective_coordination_number": 5.26, "oxygen_bond_angstrom": 2.255, "share_of_its_oxygens_on_Si": 0.45, "share_of_its_oxygens_on_Hf": 0.45}}, "Si_O_Si_bridges": 40, "oxygens_on_one_Si": 16, "O_O_bonds": 0}, "structure_from_the_learned_potentials": {"cell_angstrom": [10.5, 10.5, 29.0], "elements": "Si Si Si Si O Si O O O O O O O O Si O Si O O O O Si Si O Si O Si Si O Si O Si O O Si O O Si Si O Si O O O Si O Si O O O O O O O O Si O O O Si O O O O O O Si O O O Si O O O O Hf Hf Hf O O Hf O Hf O Hf O O Hf O O Hf Hf O O Hf Hf O O Hf Hf O O O O Hf O O Hf O Hf O O Hf O O O O O O O Hf O O O O Hf Hf O O O O O Hf Hf O O O O O O O O Hf Hf O O O Y O O Ta Ta Y O O Y O O Ta O O Ta O O O Y O O", "tags": "101101010100101010011001100100000010100100011100110111110010110101011110122222222111122111122121111111221112212121212212111211212211122212122222111111111111111111111111", "positions_angstrom": [[5.284, 1.186, 10.892], [0.029, 0.477, 6.029], [2.709, 1.085, 12.272], [1.9, 2.486, 9.575], [0.359, 4.674, 5.39], [9.577, 2.989, 10.81], [9.82, 3.483, 7.412], [7.996, 0.358, 13.675], [0.684, 6.24, 7.6], [9.242, 1.63, 11.674], [0.181, 1.954, 5.378], [3.672, 9.9, 7.681], [1.209, 7.956, 11.408], [10.15, 7.222, 5.401], [4.404, 3.841, 9.333], [7.643, 7.976, 5.479], [10.254, 6.265, 8.979], [6.54, 6.491, 7.277], [8.519, 3.264, 5.109], [2.443, 1.636, 10.79], [1.72, 10.228, 12.104], [5.299, 6.483, 8.289], [2.772, 0.63, 7.08], [4.79, 5.0, 15.299], [7.893, 1.543, 12.569], [7.267, 3.893, 7.331], [9.726, 9.904, 8.55], [4.746, 5.971, 16.606], [4.418, 3.445, 7.78], [9.18, 8.419, 5.906], [9.658, 9.838, 5.23], [4.358, 3.107, 6.21], [4.987, 6.878, 5.198], [2.139, 1.494, 8.308], [1.429, 6.284, 11.474], [1.559, 10.446, 6.238], [2.175, 9.831, 14.766], [0.732, 6.16, 5.97], [6.57, 6.749, 5.689], [5.132, 7.966, 8.995], [3.713, 6.039, 5.861], [9.44, 8.628, 7.525], [3.912, 6.239, 7.465], [5.074, 2.694, 10.271], [4.314, 9.395, 9.078], [1.128, 4.563, 15.709], [8.556, 4.02, 8.286], [9.779, 0.637, 7.474], [4.945, 10.284, 15.384], [0.729, 6.089, 12.933], [2.232, 6.563, 5.468], [0.355, 2.758, 9.842], [5.215, 5.312, 9.469], [8.543, 9.962, 9.675], [8.388, 3.237, 9.686], [1.631, 9.352, 10.701], [7.074, 5.351, 5.038], [8.817, 5.601, 8.609], [9.73, 4.145, 11.877], [9.993, 3.36, 5.801], [0.73, 5.677, 10.122], [4.3, 0.726, 12.108], [3.708, 4.437, 5.513], [0.617, 9.781, 9.481], [3.584, 1.677, 6.121], [2.992, 6.036, 11.426], [7.146, 3.866, 5.707], [2.797, 3.844, 9.576], [3.12, 9.096, 10.129], [5.226, 0.077, 9.69], [1.007, 6.17, 16.177], [5.812, 2.971, 5.476], [0.676, 5.411, 20.284], [0.782, 6.602, 23.909], [7.786, 6.601, 23.902], [4.285, 10.483, 22.431], [6.034, 2.647, 23.532], [7.785, 10.485, 22.433], [6.034, 4.118, 22.139], [9.537, 6.646, 21.946], [9.534, 2.647, 23.538], [1.571, 1.964, 16.166], [8.198, 6.415, 16.535], [7.73, 5.137, 20.315], [2.59, 1.73, 19.903], [6.036, 6.645, 21.946], [9.535, 4.118, 22.148], [10.404, 2.994, 16.895], [2.501, 0.506, 18.373], [4.47, 5.423, 20.0], [9.606, 1.308, 19.687], [7.785, 5.232, 22.429], [7.781, 3.795, 23.959], [2.634, 7.831, 19.439], [0.785, 5.234, 22.434], [4.565, 3.78, 18.542], [6.006, 5.563, 17.634], [0.816, 0.626, 20.346], [2.357, 5.945, 19.318], [5.657, 1.326, 16.528], [7.614, 5.241, 14.908], [4.162, 0.105, 20.344], [2.531, 1.398, 21.949], [2.534, 9.371, 22.148], [9.43, 5.255, 19.272], [4.502, 2.563, 20.118], [9.491, 2.848, 15.275], [0.783, 10.485, 22.435], [6.036, 1.395, 21.949], [6.254, 6.493, 19.652], [2.531, 6.649, 21.951], [7.762, 8.277, 15.702], [4.285, 5.233, 22.43], [6.298, 2.534, 18.3], [4.286, 6.6, 23.904], [5.357, 0.105, 18.1], [9.534, 9.369, 22.143], [4.285, 3.792, 23.957], [4.095, 8.06, 13.507], [6.035, 9.367, 22.142], [5.945, 1.143, 19.741], [7.826, 0.466, 20.16], [10.251, 1.01, 17.75], [0.784, 1.352, 23.909], [7.615, 0.664, 16.452], [1.42, 0.07, 16.65], [2.534, 2.647, 23.535], [2.483, 3.567, 19.05], [7.783, 9.043, 23.959], [0.781, 9.045, 23.96], [2.005, 7.15, 15.366], [9.197, 4.773, 17.287], [3.823, 9.25, 18.787], [2.533, 7.897, 23.536], [4.285, 9.042, 23.958], [0.785, 3.795, 23.962], [3.49, 5.445, 17.499], [7.785, 1.352, 23.908], [5.471, 8.171, 19.256], [4.284, 1.35, 23.903], [2.535, 4.119, 22.145], [9.534, 1.398, 21.952], [6.035, 7.895, 23.532], [9.534, 7.896, 23.532], [7.591, 3.002, 13.237], [9.588, 7.506, 9.86], [0.921, 6.204, 17.806], [0.772, 8.296, 13.779], [5.564, 4.953, 12.678], [2.895, 9.101, 16.987], [8.382, 9.98, 15.304], [8.505, 8.519, 10.984], [4.865, 6.853, 11.877], [4.109, 2.617, 16.968], [6.87, 7.795, 11.283], [3.034, 3.255, 15.167], [9.335, 8.695, 12.613], [10.214, 9.744, 15.552], [3.799, 8.829, 15.191], [4.852, 7.506, 16.231], [5.424, 2.545, 14.766], [6.266, 4.116, 14.12], [10.008, 6.612, 15.524], [6.744, 1.112, 11.536], [2.453, 2.106, 13.448], [9.771, 4.573, 13.944], [8.183, 6.852, 18.504], [9.748, 3.195, 19.143]]}, "structure_after_r2SCAN": {"cell_angstrom": [10.5, 10.5, 29.0], "elements": "Si Si Si Si O Si O O O O O O O O Si O Si O O O O Si Si O Si O Si Si O Si O Si O O Si O O Si Si O Si O O O Si O Si O O O O O O O O Si O O O Si O O O O O O Si O O O Si O O O O Hf Hf Hf O O Hf O Hf O Hf O O Hf O O Hf Hf O O Hf Hf O O Hf Hf O O O O Hf O O Hf O Hf O O Hf O O O O O O O Hf O O O O Hf Hf O O O O O Hf Hf O O O O O O O O Hf Hf O O O Y O O Ta Ta Y O O Y O O Ta O O Ta O O O Y O O", "tags": "101101010100101010011001100100000010100100011100110111110010110101011110122222222111122111122121111111221112212121212212111211212211122212122222111111111111111111111111", "positions_angstrom": [[5.311, 1.202, 10.752], [0.029, 0.477, 6.029], [2.748, 1.06, 12.182], [1.892, 2.551, 9.521], [0.359, 4.674, 5.39], [9.61, 2.97, 10.682], [9.82, 3.483, 7.412], [8.078, -0.147, 12.976], [0.684, 6.24, 7.6], [9.407, 1.523, 11.417], [0.181, 1.954, 5.378], [3.672, 9.9, 7.681], [1.295, 7.88, 11.362], [10.15, 7.222, 5.401], [4.374, 3.874, 9.308], [7.643, 7.976, 5.479], [10.25, 6.269, 8.983], [6.54, 6.491, 7.277], [8.519, 3.264, 5.109], [2.366, 1.813, 10.824], [1.757, 10.229, 11.98], [5.299, 6.483, 8.289], [2.772, 0.63, 7.08], [5.175, 4.86, 15.057], [8.041, 1.339, 12.282], [7.267, 3.893, 7.331], [9.726, 9.904, 8.55], [5.166, 5.751, 16.413], [4.418, 3.445, 7.78], [9.18, 8.419, 5.906], [9.658, 9.838, 5.23], [4.358, 3.107, 6.21], [4.987, 6.878, 5.198], [2.139, 1.494, 8.308], [1.618, 6.207, 11.328], [1.559, 10.446, 6.238], [2.441, 9.534, 14.551], [0.732, 6.16, 5.97], [6.57, 6.749, 5.689], [5.177, 7.962, 8.99], [3.713, 6.039, 5.861], [9.44, 8.628, 7.525], [3.912, 6.239, 7.465], [4.996, 2.71, 10.22], [4.35, 9.388, 9.05], [1.458, 4.256, 15.568], [8.556, 4.02, 8.286], [9.779, 0.637, 7.474], [5.16, 10.036, 15.086], [1.066, 5.844, 12.802], [2.232, 6.563, 5.468], [0.342, 2.845, 9.648], [5.265, 5.301, 9.44], [8.623, 9.914, 9.75], [8.347, 3.214, 9.649], [1.676, 9.294, 10.647], [7.074, 5.351, 5.038], [8.817, 5.601, 8.609], [9.749, 4.121, 11.742], [9.993, 3.36, 5.801], [0.78, 5.66, 10.046], [4.325, 0.678, 11.924], [3.708, 4.437, 5.513], [0.652, 9.701, 9.422], [3.584, 1.677, 6.121], [3.181, 6.036, 11.128], [7.146, 3.866, 5.707], [2.766, 3.919, 9.478], [3.161, 9.09, 10.08], [5.283, 0.09, 9.557], [1.358, 5.845, 16.044], [5.812, 2.971, 5.476], [1.199, 4.978, 20.032], [1.298, 6.173, 23.597], [8.302, 6.173, 23.59], [4.801, 10.054, 22.119], [6.55, 2.219, 23.22], [8.301, 10.056, 22.121], [6.55, 3.689, 21.827], [10.053, 6.218, 21.634], [10.05, 2.218, 23.226], [1.945, 1.686, 16.039], [8.521, 6.095, 16.383], [8.218, 4.741, 20.007], [3.109, 1.349, 19.616], [6.552, 6.217, 21.634], [10.051, 3.69, 21.836], [10.736, 2.658, 16.664], [2.991, 0.184, 18.054], [5.018, 5.048, 19.74], [10.089, 0.964, 19.443], [8.301, 4.804, 22.117], [8.297, 3.366, 23.647], [3.191, 7.452, 19.15], [1.301, 4.806, 22.122], [5.1, 3.397, 18.302], [6.526, 5.367, 17.307], [1.314, 0.252, 20.018], [2.884, 5.567, 19.127], [6.105, 0.98, 16.166], [7.977, 4.927, 14.704], [4.652, -0.311, 20.004], [3.047, 0.97, 21.637], [3.05, 8.942, 21.836], [9.945, 4.938, 19.026], [5.048, 2.136, 19.817], [9.865, 2.522, 15.026], [1.299, 10.056, 22.122], [6.552, 0.966, 21.637], [6.766, 6.194, 19.442], [3.047, 6.221, 21.639], [8.042, 7.85, 15.376], [4.801, 4.805, 22.118], [6.829, 2.122, 17.965], [4.802, 6.171, 23.592], [5.866, -0.285, 17.724], [10.05, 8.941, 21.831], [4.801, 3.364, 23.645], [4.326, 7.729, 13.345], [6.551, 8.939, 21.83], [6.454, 0.707, 19.395], [8.326, 0.056, 19.858], [10.579, 0.636, 17.48], [1.3, 0.924, 23.597], [7.948, 0.253, 15.629], [1.717, -0.211, 16.448], [3.05, 2.218, 23.222], [3.029, 3.211, 18.83], [8.299, 8.615, 23.647], [1.297, 8.616, 23.648], [2.39, 6.779, 15.223], [9.564, 4.452, 17.062], [4.304, 8.883, 18.417], [3.049, 7.469, 23.224], [4.801, 8.613, 23.646], [1.301, 3.366, 23.65], [3.984, 5.082, 17.303], [8.301, 0.924, 23.596], [5.969, 7.851, 19.017], [4.8, 0.922, 23.591], [3.051, 3.691, 21.833], [10.05, 0.97, 21.64], [6.551, 7.467, 23.22], [10.05, 7.468, 23.22], [7.893, 2.702, 13.154], [9.583, 7.469, 9.947], [1.323, 5.855, 17.669], [1.074, 7.918, 13.789], [5.893, 4.731, 12.419], [3.105, 8.749, 16.753], [8.728, 9.408, 14.617], [8.668, 8.542, 11.162], [5.11, 6.621, 11.725], [4.575, 2.274, 16.751], [7.052, 7.823, 11.304], [3.395, 3.047, 15.1], [9.47, 8.356, 12.918], [10.484, 9.396, 15.261], [4.056, 8.55, 15.006], [5.131, 7.326, 16.171], [5.673, 2.347, 14.499], [6.568, 3.902, 13.895], [10.388, 6.333, 15.379], [6.809, 1.247, 11.249], [2.574, 2.009, 13.423], [10.092, 4.307, 13.826], [8.685, 6.582, 18.325], [10.242, 2.851, 18.878]]}, "run_times": ["melt and quench of 2 cells with the learned potential PET-MAD, 64 runs (168 atoms): 2,266 to 6,217 s each on 4 vCPUs (AMD EPYC, Intel Xeon).", "r²SCAN relaxation, 128 runs (168 atoms): 132 to 744 s each on 16 vCPUs (AMD EPYC, Intel Xeon).", "HSE06 single point, 4 runs (168 atoms): 416 to 631 s each on 16 vCPUs (AMD EPYC)."]}